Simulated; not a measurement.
{"material": "amorphous Y₅₇Si₂₉Al₁₄ oxide", "family": "amorphous high-κ oxides", "design": {"base": "Y", "second": "Si", "second_percent": 29, "third": "Al", "third_percent": 14, "fourth": null, "fourth_percent": 0, "nitrogen": 0}, "nominal_atomic_percent": {"Al": 5.29, "O": 62.19, "Si": 10.96, "Y": 21.55}, "method": "The learned potential PET-MAD-S 1.6 cooled 6 melts of about 100 atoms (starting temperature 3800 to 4400 K) at 83 to 97 K/ps, with its pressure corrected to DFT's, to 45% of their starting temperature, and then to 300 K in a few ps. r²SCAN+rVV10 then relaxed each glass's atoms and volume at 0 K. Springs kept the hot anions from pairing. So fast a quench leaves more disorder than a real glass has, and the composition may really crystallise or unmix. VASP then calculated the cells in r²SCAN+rVV10 at one k-point, without spin. A cell counts as relaxed if no force is over 0.15 eV/Å. A learned potential proposes how the ions follow a strain or a field, and directions in which it slides are pinned. That can leave one cell's modulus a fifth too high. The moduli are Voigt's averages, an upper bound. Neighbours are counted within 1.32 times the cation's usual distance to its three nearest anions, and their means are over the cations. The mean bond length averages each kind of bond's median. The formation energy is from the elements' crystals and molecules, whose runs had their own cutoff and k-meshes, with no correction. The electrons' responses are plain r²SCAN's. The spectrum is of independent electrons on a finer mesh, with the empty bands raised by HSE06's shift. Tauc's line is fitted where α is 30,000 to 200,000 per cm, and no gap is given where it ends well below the cells' lowest transitions. The index is at 633 nm, from ε∞ in a finite field, with that spectrum's dispersion.", "check_against_measurements": {"summary": "Against measurements on dense films and bulk glasses of oxides and oxynitrides, this method's mean error, and its root-mean-square error in a change, were: density 1% low and 5% (45 cases); Young's modulus 18% low and 21% (29 cases); index 1% high and 3% (34 cases); dielectric constant κ 3% low and 37% (76 cases); Tauc gap 13% low and 23% (31 cases, and 1 with no value). Over amorphous materials of all sorts, they were 1% high and 2% for 50 bond lengths, and 1% high and 13% for 53 coordination numbers. No formation energy or thermal conductivity was compared.", "properties": {"density": {"bar": "met", "least_change_taken_as_resolved": "12%"}, "Young's modulus": {"bar": "missed, with an error in a change of 21% (23% among films), against a bar of 11% and 64% for predicting no change", "least_change_taken_as_resolved": "26%"}, "refractive index": {"bar": "missed, with an error in a change of 4.1% among films, against a bar of 3.5% and 19% for predicting no change", "least_change_taken_as_resolved": "7%"}, "dielectric constant κ": {"bar": "missed, with an error in a change of 37% (45% among films), against a bar of 15% and 90% for predicting no change", "least_change_taken_as_resolved": "57%"}, "Tauc gap": {"bar": "missed, with an error in a change of 23%, against a bar of 9% and 39% for predicting no change", "least_change_taken_as_resolved": "26%"}, "mean bond length": {"bar": "missed, with an error in a change of 2.7% among films, against a bar of 2% and 22% for predicting no change", "least_change_taken_as_resolved": "4%"}, "mean coordination number": {"bar": "missed, with an error in a change of 13% (15% among films), against a bar of 10% and 69% for predicting no change", "least_change_taken_as_resolved": "17%"}}}, "density_g_per_cm3": {"mean": 4.205, "standard_error": 0.038, "cells": 6}, "youngs_modulus_gpa": {"mean": 105.209, "standard_error": 4.583, "cells": 6}, "refractive_index": {"mean": 1.81, "standard_error": 0.005, "cells": 4}, "static_dielectric_constant": {"mean": 12.255, "standard_error": 0.342, "cells": 4}, "tauc_gap_ev": {"mean": 5.915, "standard_error": 0.085, "cells": 4}, "mean_coordination": {"mean": 5.456, "standard_error": 0.04, "cells": 6}, "mean_bond_length_angstrom": {"mean": 2.109, "standard_error": 0.005, "cells": 6}, "formation_energy_ev_per_atom": {"mean": -3.534, "standard_error": 0.003, "cells": 6}, "reuss_lower_bound_on_youngs_modulus_gpa": 94.504, "neighbours": {"Al": {"O": {"number": 4.312, "median_distance_angstrom": 1.777}}, "O": {"Al": {"number": 0.368, "median_distance_angstrom": 1.777}, "Si": {"number": 0.707, "median_distance_angstrom": 1.632}, "Y": {"number": 2.243, "median_distance_angstrom": 2.313}}, "Si": {"O": {"number": 4.015, "median_distance_angstrom": 1.632}}, "Y": {"O": {"number": 6.469, "median_distance_angstrom": 2.313}}}, "spectrum": {"note": "Near and below the gap it includes the defect states that so fast a quench leaves.", "photon_energy_ev": [4.9, 5.4, 5.9, 6.4, 6.9, 7.4, 7.9, 8.4, 8.9], "epsilon_2": [0.0, 0.005, 0.058, 0.186, 0.534, 1.175, 1.976, 2.782, 3.387]}, "notes_on_the_results": {"remarks": ["HSE06's highest filled and lowest empty levels at Γ, which may be a defect's, lie 5.52, 5.05, 5.24, 5.56 eV apart in the cells. It puts the six levels on each side of the gap 1.13 eV further apart, on average, than r²SCAN does.", "Tauc's line is fitted to the cells' mean r²SCAN spectrum of independent electrons, raised by that much, where α is 30,000 to 200,000 cm⁻¹. α first reaches 10,000 cm⁻¹ at 6.05 eV and 100,000 cm⁻¹ at 7.00 eV.", "The cells' own indices are 1.823, 1.800, 1.811, 1.808, and those cells' mean density is 4.201 g/cm³."]}, "run_times": ["melt and quench on the learned potential PET-MAD-S 1.6 (with VASP's single points, to correct its pressure), 6 runs (98 to 103 atoms): 4,275 to 8,109 s each on 4 vCPUs (AMD EPYC, Intel Xeon).", "r²SCAN+rVV10 relaxation in VASP, 6 runs (98 to 103 atoms): 344 to 2,170 s each on 16 vCPUs (AMD EPYC).", "r²SCAN response to a field in VASP, 4 runs (98 to 103 atoms): 2,035 to 2,442 s each on 16 vCPUs (AMD EPYC, Intel Xeon).", "r²SCAN+rVV10 force constants in VASP, 4 runs (98 to 103 atoms): 468 to 758 s each on 16 vCPUs (AMD EPYC, Intel Xeon).", "r²SCAN+rVV10 elastic constants in VASP, 6 runs (98 to 103 atoms): 618 to 1,063 s each on 16 vCPUs (AMD EPYC).", "HSE06 levels in VASP, 4 runs (98 to 103 atoms): 180 to 297 s each on 16 vCPUs (AMD EPYC).", "r²SCAN optical spectrum in VASP, 4 runs (98 to 103 atoms): 568 to 1,059 s each on 16 vCPUs (AMD EPYC, Intel Xeon)."]}